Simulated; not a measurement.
{"formula": "Cs2(OH)Br", "space_group": "P2_1/m", "property": "effective masses", "method": {"name": "r²SCAN+rVV10 without spin–orbit coupling or phonons, as the bare bands' conductivity masses, averaged over each edge's carriers at 300 K", "program": "The DFT code and BoltzTraP2 26.3.1", "known_error": "We have no test on bands as narrow as its holes', whose masses depend strongly on the functional, and whose real carriers often hop as small polarons, while in our tests the electrons' masses of 12 semiconductors were 8% off HSE06's."}, "notes": ["A carrier's mass is the harmonic mean over directions.", "The distance to the next band is the least at one k-point, among the states within 0.1 eV of the edge.", "Values are capped at 50 mₑ. A heavier mass is only rough, and the interpolation's noise can make it far too light.", "Coordinates of k are in the reciprocal axes of the conventional cell.", "The remaining notes are on the crystal's structure and ground state.", "The gap in r²SCAN+rVV10 is typically 20 to 30% too narrow, by our tests."], "structure": {"cell": {"a": 7.143, "b": 4.65, "c": 9.43, "beta": 108.87}, "sites": [["Cs", "2e", 0.2057, 0.25, 0.3834], ["Cs", "2e", 0.2224, 0.25, 0.962], ["O", "2e", 0.806, 0.25, 0.8304], ["H", "2e", 0.6632, 0.25, 0.7912], ["Br", "2e", 0.6713, 0.25, 0.3024]], "relaxed_in": "r²SCAN+rVV10", "starting_structure": "a calculated one, made by putting other elements into a structure from the Materials Project or the Crystallography Open Database and relaxing it with the learned potential PET-OMat"}, "values": {"electron_mass_mₑ": 0.39, "electron_masses_by_direction_mₑ": {"at 3° from the normal to the bc plane": 0.36, "along b": 0.4, "at 3° from c": 0.41}, "electron_density_of_states_mass_mₑ": 0.38, "effective_density_of_conduction_states_at_300_K_per_cm3": 6e+18, "conduction_bottom_at": "Γ", "distance_to_the_next_conduction_band_eV": 0.57, "hole_mass_mₑ": 6.7, "hole_masses_by_direction_mₑ": {"along b": 3.1, "along c": 9.1, "normal to the bc plane": "over 50"}, "hole_density_of_states_mass_mₑ": 12, "effective_density_of_valence_states_at_300_K_per_cm3": 1e+21, "valence_top_at": "zone-boundary point k = (0.5, 0.5, 0)", "distance_to_the_next_valence_band_eV": 0.0}, "ground_state": {"method": "r²SCAN+rVV10", "program": "dft", "energy_above_hull_meV_per_atom": 22, "magnetic_order": "none"}, "notes_on_the_results": {"notes": ["Holes, whose edge lies at the zone-boundary point k = (0.5, 0.5, 0): 3.09 mₑ along b, 9.14 along c and 89 normal to the bc plane, with a harmonic mean of 6.75. Their density-of-states mass, with all bands and valleys, is 12.1 mₑ. Two bands meet at the edge, to within 5 meV."]}, "run_times": {"this_property": ["r²SCAN+rVV10 single point with band energies, 6 runs (10 atoms, 36 k-points): from 7 s (bands at 56 k-points) to 15 s (bands at 290 k-points) on 16 vCPUs, summing to 69 s.", "r²SCAN+rVV10 single point with band energies (10 atoms, 36 k-points, bands at 1 k-point): 10 s on 4 vCPUs (Intel Xeon).", "BoltzTraP2, band interpolation and Boltzmann transport (10 atoms, 5 bands, 589 irreducible k-points): 18 s on 4 vCPUs (AMD EPYC).", "Together these used 20 vCPU-minutes."]}}